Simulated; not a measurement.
{"film": "amorphous In₂O₃", "defect": "one added H", "method": "Plane-wave PAW DFT in VASP 6.6.1, with the potentials In_d, Ga_d_GW, Zn, O and H, at 450 eV, in a periodic amorphous cell of about 72 metal atoms, made self-consistent at the one k-point (¼, ¼, ¼). Each run begins with a rough one in PBEsol, which in a charged cell gives a BRMIX warning, as it starts from neutral atoms. Every run is a single point at a structure that r²SCAN relaxed in our DFT code, in a cell that a learned potential had quenched. A defect's structure is a minimum from a search about one site. It needn't be the lowest there, nor its charge the stable one. The cell has one defect for about 100 O, and a uniform background cancels any charge. Its O are matched to the perfect film's by the least movement, which also names any vacant site, and a distance from the defect is from the nearest of that site and its H. The O K edge is the absorption of X-rays by one O's 1s electron, in the dipole approximation, as the mean of three polarisations. The cell is made self-consistent, without spin, with a whole 1s electron or half of one taken from that O and from the cell, in the meta-GGA r²SCAN or LAK. With that density held, the empty levels are found at four special k-points. A line's energy is its level, plus the cost in total energy of the whole hole in the same functional, plus one constant for each method, which puts crystalline ZnO's highest peak at 537.6 eV, the median of seven published spectra, which span 1.1 eV. Lines are Gaussians, 1 eV wide at half height, and there are no vibrations or excitations of a second electron. Everything is for 528 to 548 eV. The edge is where the cross-section first reaches 0.25 Mb, the mean energy is weighted by it, and a peak is a maximum that stands out by 3% of the highest. An initial-state shift is the depth of r²SCAN's 1s level with no hole, less the mean in the perfect cell. For that, the levels of the half of the atoms that lie furthest from the defect are aligned with the perfect cell's. The O is the hydroxyl's, or at a vacancy the one within 4 Å whose level the vacancy changes most, up or down. It's compared with the O at the same site of the perfect film. A film's spectrum would be the mean over all its O. The initial-state shifts aren't corrected for the charged defect's periodic images or background. In, Ga and Zn count as bonded to O within 2.65, 2.35 and 2.5 Å, and to H within 2.45, 2.2 and 2.25, and H to O within 1.3.", "film's_making": "The film is modelled by 7 cubic, periodic and stoichiometric cells of 180 atoms, with no surface and no hydrogen of their own. A learned potential cooled each from a melt, at 30 K/ps from 1,900 to 700 K, at no pressure. Most compositions were cooled more slowly, but those like this one then tend to crystallise. 5 more of this film's cells were dropped for beginning to crystallise. r²SCAN relaxed the cells to zero pressure, though a cube keeps a shear stress of about 1 GPa, and aged them: it put a vacancy (neutral, and +2) or a proton at each O, or a hydride beside each metal atom, relaxed, undid that and relaxed again, and kept any form that was over 0.04 eV lower with no O–O or metal–metal bond. A wider search can still find lower ones. A sputtered or ALD film isn't made so, and its structure may differ.", "known_errors": "At three sites in r²SCAN with a whole hole, a 3×3×3 mesh in place of the four k-points changed the cross-section by 1% on average, and moved the edge and peaks by at most 0.1 eV, though a faint peak can come or go. No larger cell was tried, and no second code has repeated a spectrum.", "lab_check": "Six measured peaks of crystalline β-Ga₂O₃, In₂O₃ and Mg(OH)₂ were compared with our nearest ones. On the scale that we had fixed beforehand, from the highest peaks of ZnO and MgO, r²SCAN's with a whole hole were 1.0 eV off on average, or 30% of the peaks' spacing, which misses our bar of 15%. That matched different peaks of MgO, so after seeing the spectra we set the scale here on ZnO alone. On it the miss is 0.5 eV (15%) with a whole hole in either functional, which is no fresh test. Half a hole does as well on the oxides, but gives no separate first peak in the hydroxide. The heights weren't checked, and we found no measured spectrum of a film like these or of a defect.", "series": "O K edges: added H atoms in amorphous In₂O₃", "cell": {"name": "cell 3, site 153", "atoms_with_no_defect": "In72 O108", "side_Å": 13.46, "film's_density_g/cm³": 6.77}, "charge": "+1", "hydrogen_is": "a hydroxyl", "atoms_within_4_Å_of_the_defect_or_described_below,_by_their_numbers_in_this_cell,_xyz_in_Å": "H 180: 0.00 0.00 0.00; O 156: 0.28 -0.18 -0.91; O 153: -1.60 -0.33 1.03; O 157: 0.79 1.97 0.83; O 178: 1.36 -1.33 1.36; In 65: -1.39 1.80 1.07; In 48: 2.26 0.92 -0.64; In 26: -1.83 -1.65 -0.81; In 2: 1.32 -2.29 -0.54; In 35: -0.58 1.25 -2.38; In 52: -0.26 -0.93 2.69; O 90: -2.04 2.15 -1.01; O 113: -0.56 -3.15 -0.13; O 172: -2.21 -0.23 -2.38; O 74: 1.18 2.49 -1.82; O 122: 2.83 -1.02 -1.55; O 105: 0.64 -2.43 -2.54; O 155: -0.81 0.94 3.42; O 121: 3.40 0.84 1.14; O 171: 0.53 0.27 -3.87; In 22: 0.66 3.87 -0.20", "O": "atom 156", "is": "a hydroxyl's O", "neighbours_(and_how_many_O_each_metal_has)": "In at 2.23 Å (6 O), In at 2.28 Å (6 O), In at 2.38 Å (6 O), In at 2.58 Å (6 O); H at 0.970 Å", "from_the_defect_Å": 0.97, "in_the_perfect_film": "In at 2.14 Å (6 O), In at 2.21 Å (6 O), In at 2.31 Å (6 O), In at 2.31 Å (6 O)", "moved_from_there_Å": 0.09, "initial-state_shift_in_r²SCAN_eV": 0.84, "of_which_the_change_from_the_perfect_film_eV": 1.57, "absorption_in_the_perfect_film": {"cross-section_in_Mb_at_every_0.5_eV_from_528_eV": {"r²SCAN, whole hole": "0.00 0.00 0.00 0.01 0.03 0.08 0.17 0.35 0.62 0.91 1.02 0.87 0.56 0.38 0.39 0.44 0.51 0.71 0.92 0.99 0.93 0.84 0.77 0.67 0.60 0.51 0.43 0.41 0.38 0.41 0.41 0.35 0.31 0.30 0.29 0.28 0.27 0.26 0.27 0.29 0.31", "r²SCAN, half a hole": "0.00 0.00 0.02 0.04 0.07 0.13 0.22 0.37 0.62 0.94 1.12 0.93 0.60 0.47 0.45 0.46 0.57 0.78 1.01 1.14 1.12 1.07 0.99 0.90 0.78 0.66 0.58 0.50 0.50 0.54 0.48 0.43 0.39 0.37 0.35 0.33 0.31 0.31 0.32 0.33 0.32", "LAK, whole hole": "0.00 0.00 0.00 0.01 0.03 0.08 0.17 0.35 0.61 0.86 0.97 0.84 0.56 0.39 0.40 0.42 0.49 0.68 0.88 0.94 0.88 0.81 0.76 0.67 0.60 0.51 0.43 0.41 0.39 0.40 0.39 0.34 0.31 0.29 0.29 0.27 0.25 0.25 0.27 0.29 0.30"}, "peaks_in_eV_(and_Mb)": {"r²SCAN, whole hole": "532.9 (1.02), 537.4 (0.99), 542.7 (0.42)", "r²SCAN, half a hole": "533.0 (1.12), 537.6 (1.14), 542.4 (0.54)", "LAK, whole hole": "533.0 (0.97), 537.4 (0.94)"}, "edge_eV": {"r²SCAN, whole hole": 531.26, "r²SCAN, half a hole": 531.12, "LAK, whole hole": 531.25}, "mean_energy_eV": {"r²SCAN, whole hole": 538.14, "r²SCAN, half a hole": 538.3, "LAK, whole hole": 538.15}}, "absorption_with_the_defect": {"cross-section_in_Mb_at_every_0.5_eV_from_528_eV": {"r²SCAN, whole hole": "0.00 0.00 0.00 0.00 0.00 0.00 0.00 0.00 0.02 0.05 0.12 0.26 0.50 0.77 0.97 1.05 1.05 1.04 0.87 0.68 0.66 0.88 1.11 1.16 1.13 0.98 0.77 0.62 0.51 0.43 0.39 0.37 0.35 0.32 0.30 0.28 0.26 0.26 0.29 0.31 0.32", "r²SCAN, half a hole": "0.00 0.00 0.00 0.00 0.00 0.00 0.01 0.02 0.04 0.08 0.15 0.27 0.47 0.73 0.91 0.82 0.63 0.64 0.69 0.66 0.73 0.95 1.13 1.29 1.46 1.41 1.20 0.97 0.75 0.62 0.57 0.53 0.49 0.43 0.38 0.34 0.32 0.33 0.35 0.35 0.36", "LAK, whole hole": "0.00 0.00 0.00 0.00 0.00 0.00 0.00 0.00 0.01 0.04 0.10 0.21 0.43 0.69 0.93 1.09 1.15 1.12 0.92 0.68 0.59 0.74 1.00 1.11 1.10 0.98 0.78 0.63 0.54 0.46 0.40 0.38 0.36 0.33 0.30 0.27 0.26 0.26 0.27 0.30 0.31"}, "peaks_in_eV_(and_Mb)": {"r²SCAN, whole hole": "535.6 (1.05), 539.5 (1.16)", "r²SCAN, half a hole": "535.1 (0.92), 540.1 (1.47)", "LAK, whole hole": "536.0 (1.15), 539.6 (1.11)"}, "edge_eV": {"r²SCAN, whole hole": 533.48, "r²SCAN, half a hole": 533.42, "LAK, whole hole": 533.6}, "mean_energy_eV": {"r²SCAN, whole hole": 539.23, "r²SCAN, half a hole": 539.82, "LAK, whole hole": 539.26}}, "change_from_the_perfect_film_eV": {"edge": {"r²SCAN, whole hole": 2.22, "r²SCAN, half a hole": 2.3, "LAK, whole hole": 2.35}, "mean energy": {"r²SCAN, whole hole": 1.09, "r²SCAN, half a hole": 1.52, "LAK, whole hole": 1.11}}, "run_times": ["r²SCAN ground state, with core levels and field gradients, in VASP, 2 runs (180 to 181 atoms): 461 to 858 s each on 16 vCPUs (AMD EPYC, Intel Xeon).", "r²SCAN single point with a core hole, and its absorption at that density, in VASP, 2 runs (180 to 181 atoms): 2,268 to 2,387 s each on 16 vCPUs (AMD EPYC, Intel Xeon).", "r²SCAN single point with half a core hole, and its absorption at that density, in VASP, 2 runs (180 to 181 atoms): 2,060 to 2,144 s each on 16 vCPUs (AMD EPYC).", "LAK single point with a core hole, and its absorption at that density, in VASP, 2 runs (180 to 181 atoms): 1,856 to 2,844 s each on 16 vCPUs (AMD EPYC, Intel Xeon).", "LAK ground state, with core levels and field gradients, in VASP, 2 runs (180 to 181 atoms): 860 to 1,221 s each on 16 vCPUs (AMD EPYC, Intel Xeon)."]}